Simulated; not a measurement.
{"material": "amorphous Si₅₁B₃₄Ge₁₅ oxide", "nominal_atomic_percent": {"B": 12.01, "Ge": 5.3, "O": 64.66, "Si": 18.02}, "how_its_cells_were_made": "The learned potential PET-MAD-S 1.6 cooled 6 melts of about 100 atoms (starting temperature 4100 to 4500 K) at 110 to 120 K/ps, with its pressure corrected to DFT's, to 45% of their starting temperature, and then to 300 K in a few ps. VASP, in r²SCAN+rVV10 without spin, then relaxed each glass's atoms and volume at 0 K. Springs kept the hot anions from pairing. So fast a quench leaves more disorder than a real glass has, and the composition may really crystallise or unmix.", "cell": "Number 6 of 6. One cell's values scatter about the glass's.", "atoms_in_the_cell": {"B": 12, "Ge": 6, "O": 66, "Si": 18}, "structure": {"method": "A learned potential's quench, last relaxed in r²SCAN+rVV10 by our DFT code.", "cubic_cell_side_angstrom": 11.459, "positions_angstrom": {"B": [[11.06, 0.25, 7.96], [0.88, 3.86, 1.02], [7.56, 9.45, 8.02], [2.64, 7.48, 6.39], [1.96, 5.73, 8.1], [11.02, 7.38, 0.94], [8.84, 2.22, 5.88], [4.0, 3.43, 11.11], [7.62, 1.85, 10.9], [9.83, 9.91, 8.93], [4.57, 7.43, 4.92], [10.64, 6.84, 5.59]], "Ge": [[2.52, 3.15, 8.6], [6.39, 4.0, 0.32], [1.49, 6.18, 10.79], [8.49, 4.01, 9.75], [6.23, 9.06, 0.95], [0.12, 1.57, 5.65]], "O": [[3.82, 6.92, 5.96], [5.05, 1.84, 5.75], [8.23, 5.04, 8.41], [7.59, 1.7, 5.7], [6.57, 3.58, 4.22], [10.81, 5.48, 5.79], [6.09, 4.6, 1.9], [7.78, 9.58, 0.39], [9.82, 7.57, 6.4], [4.25, 8.62, 4.31], [0.01, 6.67, 2.01], [8.57, 0.93, 11.21], [7.35, 8.31, 7.29], [0.79, 0.92, 4.18], [5.39, 8.05, 11.24], [0.89, 2.65, 8.83], [4.19, 8.9, 9.02], [5.22, 10.49, 1.15], [4.66, 11.23, 10.11], [10.27, 1.3, 8.43], [1.15, 5.58, 9.21], [3.16, 9.47, 11.35], [2.96, 0.46, 5.54], [6.56, 10.06, 8.7], [3.1, 1.4, 3.02], [9.68, 9.21, 10.08], [2.11, 8.58, 5.75], [9.86, 1.43, 5.5], [1.14, 5.29, 3.95], [10.62, 3.56, 3.81], [1.93, 6.91, 7.41], [7.81, 5.97, 6.1], [6.75, 2.27, 0.4], [7.64, 2.47, 9.66], [11.13, 1.42, 10.92], [7.83, 8.14, 4.71], [2.03, 7.75, 3.26], [3.0, 0.54, 0.6], [10.18, 10.7, 0.76], [8.81, 10.0, 8.03], [6.52, 8.15, 2.38], [2.34, 10.34, 3.6], [5.02, 4.26, 10.73], [3.06, 6.93, 10.58], [4.57, 11.12, 7.42], [9.0, 3.51, 6.37], [6.46, 3.82, 6.8], [10.17, 3.63, 9.86], [0.74, 3.22, 5.8], [11.22, 7.45, 4.52], [3.04, 3.05, 10.25], [3.34, 1.92, 7.74], [7.76, 5.93, 3.33], [0.48, 0.44, 6.94], [4.01, 2.93, 0.94], [11.01, 10.51, 8.61], [9.9, 8.13, 1.04], [1.46, 2.67, 1.42], [8.52, 3.66, 2.36], [11.0, 4.04, 1.27], [1.66, 4.82, 0.42], [5.63, 6.73, 4.48], [2.71, 4.65, 7.71], [7.83, 4.82, 11.15], [0.23, 7.3, 11.2], [10.07, 1.66, 1.88]], "Si": [[6.35, 2.74, 5.59], [6.93, 7.28, 3.66], [0.75, 6.79, 3.42], [3.93, 8.29, 10.53], [2.65, 8.9, 4.23], [10.98, 2.26, 9.53], [4.0, 0.97, 6.64], [7.25, 4.43, 3.02], [4.0, 10.85, 0.1], [2.32, 0.43, 4.07], [7.88, 4.59, 6.91], [0.11, 4.38, 4.85], [4.97, 10.33, 8.78], [2.88, 1.89, 1.49], [8.22, 7.54, 6.17], [10.07, 3.22, 2.33], [10.01, 0.82, 0.49], [9.37, 9.41, 0.19]]}}, "density": {"method": "The volume that VASP's r²SCAN+rVV10 gave after the learned potential's quench.", "known_error": "It was 4% from the measured density (root mean square) in 45 oxide glasses and dense films.", "g_per_cm3": 2.35}, "thermal_conductivity": {"method": "Calculated by the harmonic theory of Allen and Feldman, in r²SCAN+rVV10 without spin, by our plane-wave PAW DFT code. That relaxed the cell's atoms again at its volume, to 0.003 eV/Å, and found its force constants by perturbation theory, at 500 eV and Γ. They were interpolated to 4×4×4 wavevectors, with the long-ranged forces of the Born charges. A mode's diffusivity sums its couplings to the others by the heat flux, and we gave that sum's delta function a Gaussian's standard deviation of 1.6 meV, which is four spacings of the lower half of the modes. The modes have Bose–Einstein statistics, and the structure is frozen at every temperature. Anharmonicity, the long free paths of sound waves, any electrons' heat and a film's interfaces are left out.", "known_error": "It usually reads low, and it failed its check on films. For about 55 bulk oxide glasses at room temperature, it gave a median 0.8 of the measured value, and 0.65 to 1.1 for eight in ten. About a quarter of those were measured as diffusivities, which we multiplied by our own heat capacities. For 19 oxide and nitride films the median was 0.8 too, but that range was 0.5 to 1.6, and it predicted the changes between one laboratory's films no better than assuming none. In–Zn and In–Ga–Zn oxides read 0.45 to 0.75, and no oxide of Hf or Zr could be checked. Other temperatures are nearly unchecked, and the cold values can be much lower still, as Si₃N₄'s was at 100 K.", "at_300_k_w_per_m_k": 0.627, "along_x_y_and_z_at_300_k_w_per_m_k": [0.569, 0.618, 0.693], "by_temperature_w_per_m_k": {"100 K": 0.36, "150 K": 0.466, "200 K": 0.537, "250 K": 0.587, "300 K": 0.627, "400 K": 0.684, "500 K": 0.723, "600 K": 0.75}}, "dielectric_response": {"method": "Perturbation theory in r²SCAN+rVV10 by our DFT code, on a shifted 2×2×2 mesh, with the ions' part from the harmonic modes at Γ. One soft mode can dominate that part in a cell.", "known_error": "These weren't themselves checked against measurements. In 356 oxide cells both constants were a median 2% above those of a method in VASP, whose static constant erred by about 25% against measured oxides. That one was 1.6 to 1.8 times too high for five of nine films with much La or Zr, and only 0.4 to 0.6 of the four highest measured constants, those of Nb₂O₅, SrTa₂O₆, LaLuO₃ and a bismuth borate.", "electronic_dielectric_constant": 2.18, "static_dielectric_constant": 3.79, "mean_born_charges_e": {"B": 2.15, "Ge": 3.18, "O": -1.56, "Si": 3.22}}, "run_times": ["r²SCAN+rVV10 relaxation, perturbation theory with a field and Allen–Feldman sums in our DFT code (102 atoms): 437 s on 16 vCPUs (AMD EPYC)."]}